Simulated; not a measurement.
{"formula": "CaYbBr4", "space_group": "C2/m", "property": "relaxed structure and formation energy", "method": {"name": "r²SCAN+rVV10", "program": "our DFT code", "known_error": "On layered crystals in our tests, it missed measured formation enthalpies by 0.08 eV per atom and volumes by 1.9% on average. Its competing phases and elements may have used any of our builds. Put on one zero, their energies agreed within 0.13 meV per atom in nine of ten, but about one magnetic run in fifty ended in another state."}, "notes": ["A learned potential took the relaxation's first steps, and DFT finished it. No distortion of lower symmetry was looked for, except any that an order of spins or orbitals brings, so the crystal may be unstable against one.", "The values with spin–orbit coupling rest on a further run, with no atom moved. All the others leave it out. In our tests on six compounds, our DFT code and VASP differed by 0.01 eV per atom on average in the coupling's effect on the formation energy.", "The hull is built from a list of measured and predicted phases of these elements, in the same method. Most of those were relaxed by a learned potential and then loosely by DFT, which in a few left the potential's cell as it was.", "A label such as Br1 counts that element's sites, in the structure's order.", "The formation energy is relative to fcc Ca, fcc Yb and solid Br₂.", "Our list of phases has no other structure of this formula, so none was compared.", "r²SCAN binds trivalent Yb too weakly, by about 0.6 eV for each Yb atom beyond its usual error, and divalent YbCl₂ by 0.4, in our tests against measurement.", "With spin–orbit coupling a gap in r²SCAN+rVV10 is usually too narrow, so it needn't be nearer the real one than the gap without."], "structure": {"cell": {"a": 14.487, "b": 4.191, "c": 7.26, "beta": 120.07}, "sites": [["Ca", "2a", 0, 0, 0], ["Yb", "2d", 0, 0.5, 0.5], ["Br", "4i", 0.1259, 0, 0.4603], ["Br", "4i", 0.3744, 0, 0.0421]], "relaxed_in": "r²SCAN+rVV10", "before_relaxation": {"source": "a calculated one from the Open Quantum Materials Database", "space_group": "C2/m", "cell": {"a": 15.015, "b": 4.227, "c": 7.332, "beta": 118.97}, "sites": [["Ca", "2a", 0, 0, 0], ["Yb", "2d", 0, 0.5, 0.5], ["Br", "4i", 0.1182, 0, 0.4522], ["Br", "4i", 0.3815, 0, 0.0511]]}}, "values": {"formation_energy_eV_per_atom": -2.24, "energy_above_hull_meV_per_atom": 1, "cohesive_energy_eV_per_atom": 3.97, "band_gap_eV": 1.0, "gap_is_direct": true, "least_direct_gap_eV": 1.0, "density_g_per_cm3": 4.64, "volume_Å3_per_atom": 31.79, "magnetic_order": "none", "formation_energy_with_spin_orbit_eV_per_atom": -2.216, "band_gap_with_spin_orbit_eV": 0.51, "least_direct_gap_with_spin_orbit_eV": 0.51, "dimensions_of_bonding": 2, "is_polar": false, "nearest_neighbours_Å": {"Yb–Br": 2.88, "Ca–Br": 2.89}, "neighbours": {"Ca": "6 Br (4 at 2.89 and 2 at 2.90 Å) [CaBr₆ octahedron, angles 87 to 93°]", "Yb": "6 Br (2 at 2.88 and 4 at 2.89 Å) [YbBr₆ octahedron, angles 87 to 93°]", "Br1": "2 Yb at 2.89 Å and 1 Ca at 2.90 Å", "Br2": "1 Yb at 2.88 Å and 2 Ca at 2.89 Å"}, "lowest_mixture_of_other_formulas": [{"formula": "CaBr2", "space_group": "R-3m", "share_of_atoms": 0.5, "formation_energy_eV_per_atom": -2.298, "structure_is_from": "Alexandria"}, {"formula": "YbBr2", "space_group": "P-3m1", "share_of_atoms": 0.5, "formation_energy_eV_per_atom": -2.183, "structure_is_by_analogy": true}], "energy_above_that_mixture_meV_per_atom": 1}, "notes_on_the_results": {"notes": ["Through its 6 Br, Ca shares edges with 2 Ca and 4 Yb. Through its 6 Br, Yb shares edges with 4 Ca and 2 Yb.", "The strongest bonds, judged by their lengths, form layers, and the shortest contact between those is Br–Br at 3.94 Å.", "The CaBr₂ in the mixture lies 7 meV per atom below a measured form, which is in space group Pnnm (COD 4031227).", "The relaxed crystal is itself among the listed phases, one from OQMD.", "No moments survive from a start with parallel spins.", "The band gap is direct, at the zone-boundary point k = (1, 0, 0). The valence bands are as high at Γ, to within 0.01 eV. r²SCAN puts ytterbium's filled 4f states too high, so the real gap may be much wider than r²SCAN's. Here k is in the reciprocal axes of the conventional cell."]}, "run_times": {"relaxation_and_ground_state": ["The learned potential PET-MAD, first guess at the structure, which DFT may not use (6 atoms): 13 s on 4 vCPUs (Intel Xeon).", "Our DFT code, r²SCAN+rVV10 single point, 2 runs (6 atoms): 7 s (36 k-points) and 21 s (48 k-points, spin-polarised) on 4 vCPUs (Intel Xeon).", "Our DFT code, r²SCAN+rVV10 relaxation (6 atoms, 48 k-points, 7 steps): 17 s on 4 vCPUs (Intel Xeon).", "Our DFT code, r²SCAN+rVV10 relaxation (6 atoms, 225 k-points, 2 steps): 7 s on 16 vCPUs (AMD EPYC).", "Our DFT code, r²SCAN+rVV10 single point with band energies, 2 runs (6 atoms, 48 k-points): 14 s (bands at 33 k-points) and 27 s (bands at 106 k-points) on 4 vCPUs (Intel Xeon).", "Our DFT code, r²SCAN+rVV10+SOC single point with band energies, 2 runs (6 atoms, 36 k-points): 8 s (bands at 11 k-points) and 10 s (with a search for the band edges over many further k-points) on 16 vCPUs (Intel Xeon).", "Together these used 13 vCPU-minutes."]}}